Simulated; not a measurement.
{"formula": "In3ZrSe6", "space_group": "P2_1/m", "property": "Bader charges", "method": {"name": "r²SCAN+rVV10, with Bader's analysis of the density", "program": "our DFT code", "known_error": "In our tests on over 100 crystals, our DFT code's and VASP's mean charges of an element differed by 0.01 e in the median, and by about 0.3 e at most, in perchlorates, where our DFT code's match a calculation with all the electrons."}, "notes": ["Sites are numbered by element in the order of the structure's list, and are given only where an element's atoms differ by 0.05 e or more.", "A Bader charge is not an oxidation state: in a salt it's usually smaller, and in an alloy it also counts how the atoms share the space.", "Our own script averages the atoms' charges, and gives any maximum of the density on a bond between two like atoms of a non-metal or metalloid to those atoms.", "Electrons between the atoms, as in an electride, count as an atom's unless the density has a maximum there."], "values": {"mean_charges_e": {"In": 1.01, "Zr": 2.0, "Se": -0.84}, "charges_of_unlike_sites_e": {"In1": 0.76, "In2": 1.18, "In3": 1.11, "Se1": -0.78, "Se2": -0.85, "Se3": -0.97, "Se4": -0.83, "Se5": -0.87, "Se6": -0.73}, "mean_basin_volumes_Å3": {"In": 21.1, "Zr": 13.8, "Se": 30.9}}, "structure": {"cell": {"a": 11.723, "b": 3.908, "c": 12.571, "beta": 113.94}, "sites": [["In", "2e", 0.0743, 0.25, 0.4494], ["In", "2e", 0.6119, 0.25, 0.3047], ["In", "2e", 0.7968, 0.25, 0.7915], ["Zr", "2e", 0.3152, 0.25, 0.9823], ["Se", "2e", 0.3249, 0.25, 0.5412], ["Se", "2e", 0.3577, 0.25, 0.2355], ["Se", "2e", 0.5058, 0.25, 0.899], ["Se", "2e", 0.7564, 0.25, 0.1938], ["Se", "2e", 0.8585, 0.25, 1.0134], ["Se", "2e", 0.9596, 0.25, 0.7066]], "relaxed_in": "r²SCAN+rVV10", "starting_structure": "a calculated one from the Alexandria database"}, "ground_state": {"method": "r²SCAN+rVV10", "program": "our DFT code", "energy_above_hull_meV_per_atom": 100, "magnetic_order": "none"}, "run_times": {"this_property": ["Our DFT code, r²SCAN+rVV10 single point with Bader charges (20 atoms, 168 k-points): 37 s on 16 vCPUs (AMD EPYC)."]}}